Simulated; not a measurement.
{"formula": "Ca6GaN5", "space_group": "P6_3/mcm", "property": "point defect", "of": {"defect": "Pr on Ca's site"}, "method": {"name": "r²SCAN supercell at one k-point, searched from several starting structures in PBEsol, corrected for its size, and set against HSE06's band edges, with the 4f electrons of Pr held in the core, as many as Pr³⁺ has", "program": "VASP 6.6.1, with our DFT code for the band edges and the permittivity, and pydefect 0.10.1 for the correction", "known_error": "This sort of defect wasn't checked systematically, but donors' levels deeper than 0.1 eV were 0.4 eV from measured ones on average, and anion vacancies' 0.6 eV; any level at which the 4f shell of Pr gains or loses an electron is missing, and so is any charge that needs one; formation energies were 0.5 eV off for Schottky and Frenkel pairs, nearly all in halides, and a like calculation of neutral oxygen vacancies was 0.8 eV off."}, "notes": ["Charges from +1 to −1 were calculated, in a supercell of 72 atoms whose images lie 10.9 Å apart. There, at one mean-value k-point, away from Γ, VASP relaxed ten defect structures with PBEsol, and then, with r²SCAN, the best at each charge that the defect held. A relaxation stops, often at its first step in the second functional, once it is predicted to gain under 4 meV more in the first or 8 meV in the second, and that gain is counted. One that runs out of steps may have up to 50 meV left. The size correction (after Kumagai and Oba) uses a static permittivity of 13.4 to 14.7 by axis.", "Only the nearest neighbours are listed, so longer bonds may be left out."], "caution": "Some of these results are doubtful; see the notes after them.", "structure": {"cell": {"a": 6.287, "c": 12.131}, "sites": [["Ca", "12k", 0.4099, 0, 0.1228], ["Ga", "2a", 0, 0, 0.25], ["N", "4d", "1/3", "2/3", 0], ["N", "6g", 0.7036, 0, 0.25]], "relaxed_in": "r²SCAN", "starting_structure": "a calculated one from the Materials Project"}, "values": {"host_band_gap_eV": 1.63, "stable_charges": [1, 0], "transition_levels": [{"charges": "+1/0", "above_valence_band_eV": 1.6, "below_conduction_band_eV": 0.03, "kind": "shallow donor"}], "formation_energy_with_fermi_level_at_valence_band_top_eV": {"+1": -1.27, "0": 0.34}, "formation_energy_with_fermi_level_in_mid_gap_eV": -0.45, "growth_for_these_energies": {"favours_the_defect": "most", "chemical_potentials_from_elements_at_0_K_eV": {"Pr": -1.5, "Ca": -0.6}, "in_equilibrium_with": ["solid Ca₂N from the Materials Project", "solid PrN from the Materials Project", "solid Ca₅Ga₂N₄ from the Materials Project"]}}, "ground_state": {"method": "r²SCAN", "program": "our DFT code", "energy_above_hull_meV_per_atom": 0, "magnetic_order": "none"}, "notes_on_the_results": {"notes": ["Aligned by the mean electrostatic potential, HSE06's valence-band top lies 0.47 eV below r²SCAN's, and its conduction-band bottom 0.10 eV above r²SCAN's, whose gap is 1.06 eV with the supercell's settings. Unless it is said below, a deep level stays put while those edges move, so its depth changes by that edge's shift.", "The level (+1/0) is shallow: no deeper state of its electron was found by a search that began in PBEsol, and a hydrogen-like model with a calculated band mass of 0.39 free-electron masses binds it by roughly 0.026 eV.", "At a charge of +1, it has 5 N at 2.37 to 2.77 Å, where Ca had 5 N at 2.41 to 2.77 Å.", "The 4f electrons of Pr are held in the core, so any band edge, level or trapping that they would bring is left out. At a charge of −1 the extra electrons spread widely from each of the search's usual starting structures that settled in PBEsol, whose conduction band lies too low. So four distorted starting structures were relaxed again at a k-point where that band lies 0.57 eV higher. None gave a settled structure with those electrons localised in the gap. A DX centre isn't ruled out.", "N₂ is taken as no richer than at 1000 K and 1 bar, and all else is at 0 K. With the Fermi level less than 1.27 eV above the valence-band top its energy is below zero, so it would form until it had pushed the Fermi level back.", "The remaining notes are on the crystal's structure and ground state.", "At its size, the gap in r²SCAN is typically 20 to 40% too narrow, by our tests, and can be under half the real one."]}, "run_times": {"this_property": ["Our DFT code, r²SCAN single point (24 atoms, 32 k-points): 11 s on 4 vCPUs (AMD EPYC).", "Our DFT code, HSE06 single point with band energies (24 atoms, 75 k-points, bands at 1 k-point): 2.5 min on 16 vCPUs (AMD EPYC).", "Our DFT code, r²SCAN single point with band energies (24 atoms, 75 k-points, bands at 4 k-points): 15 s on 4 vCPUs (AMD EPYC).", "Our DFT code, r²SCAN DFPT Γ-point phonons, permittivity and Born charges with their ground state (24 atoms, 75 k-points, further k-points of its own for the field's response): 82 s on 16 vCPUs (AMD EPYC).", "pydefect, finite-size charge corrections, 9 runs: 2 to 3 s each on 4 vCPUs (AMD EPYC), summing to 20 s.", "Its runs, timed or not, include those on the perfect crystal, and any on an element, but not those behind its hull of competing phases."]}}